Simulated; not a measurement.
{"formula": "SrTeF6", "space_group": "C2/m", "property": "band gap under pressure", "method": {"name": "r²SCAN, from cells of slightly less and more volume with the shape and atoms relaxed, at 0 K", "program": "dft", "known_error": "In our tests of r²SCAN on nine mostly stiff crystals without moments, the gap's dE/d ln V was on average 1.0 eV from the measured one and its dE/dP 7 meV per GPa, though a soft crystal's error per GPa can be many times that."}, "notes": ["The slopes leave out spin–orbit coupling, which can change them.", "The remaining notes are on the crystal's structure and ground state.", "The gap of a halide in r²SCAN is typically 25 to 35% too narrow, by our tests.", "With spin–orbit coupling a gap in r²SCAN is usually too narrow, so it needn't be nearer the real one than the gap without."], "caution": "Some of these results are doubtful; see the notes after them.", "values": {"gap_slope_with_pressure_meV_per_GPa": -230, "gap_slope_with_log_volume_eV": 5.24, "least_direct_gap_slope_with_log_volume_eV": 4.49, "hydrostatic_bulk_modulus_GPa": 22.8}, "structure": {"cell": {"a": 7.005, "b": 6.619, "c": 5.7, "beta": 108.72}, "sites": [["Sr", "2a", 0, 0, 0], ["Te", "2d", 0, 0.5, 0.5], ["F", "4i", 0.1978, 0, 0.4648], ["F", "8j", 0.0961, 0.298, 0.7971]], "relaxed_in": "r²SCAN", "starting_structure": "a calculated one from the Alexandria database"}, "ground_state": {"method": "r²SCAN", "program": "dft", "energy_above_hull_meV_per_atom": 137, "band_gap_eV": 4.01, "band_gap_with_spin_orbit_eV": 3.8, "magnetic_order": "none"}, "notes_on_the_results": {"notes": ["With 2% less and more volume (steps of 0.02 in ln V), and the shape and atoms relaxed, the pressure changes by +0.56 and −0.35 GPa, which is a bulk modulus of 22.8 GPa. Each 1% of volume changes a by 0.95%, b by 0.07% and c by 0.14%, and the angles too.", "The r²SCAN gap changes by −105 meV when squeezed and by +105 meV when stretched, so dE/d ln V is 5.24 eV and dE/dP is −230.2 meV per GPa.", "The least direct gap changes by −92 meV when squeezed and by +87 meV when stretched, so its dE/d ln V is 4.49 eV and its dE/dP is −197.3 meV per GPa.", "Its elastic constants didn't settle whether the structure is mechanically stable, and these results are for it with its symmetry kept."]}, "run_times": {"this_property": ["r²SCAN relaxation in a fixed cell, 9 runs (8 atoms, 320 k-points): from 4 s (1 step) to 11 s (4 steps) on 16 vCPUs (AMD EPYC), summing to 71 s.", "r²SCAN single point with band energies, 3 runs (8 atoms, 75 k-points): from 8 s (bands at 51 k-points) to 10 s (bands at 84 k-points) on 4 vCPUs (AMD EPYC), summing to 27 s.", "Together these used 21 vCPU-minutes."]}}